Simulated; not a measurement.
{"formula": "Sr3TiTa2O9", "space_group": "C2/m", "property": "electric field gradients and quadrupole couplings", "method": {"name": "r²SCAN+U (U = 1.4 eV on Ti)", "program": "dft", "known_error": "In our tests on 74 crystals, none a known magnet or with a U, 83 quadrupole couplings lay typically 10% from the measured ones, but small ones can be far off, and in four salts with nearly degenerate d orbitals Fe's Mössbauer splittings were mostly 1.6 to 3 times too large."}, "notes": ["The gradients are for atoms at rest. Vzz is the tensor's principal value of largest size. A coupling is the size of eQVzz/h, for the isotope's tabulated quadrupole moment Q (Stone, IAEA, INDC(NDS)-0833, 2021). A site's number counts its element's sites in the structure's order.", "Spin–orbit coupling is left out, which can move the gradients at and beside Ta. In our tests it moved some heavy elements' by next to nothing, and Bi's in Bi₂Se₃ by over half.", "The remaining notes are on the crystal's structure and ground state.", "r²SCAN+U can choose the wrong magnetic order, or give one to a crystal that really has none.", "A U can give moments to a compound with one d electron that really has none, as it does the metal SrVO₃, and VO₂, whose ions really pair.", "With a U, an order of the d orbitals can distort a crystal far more than it really does."], "caution": "Some of these results are doubtful; see the notes after them.", "structure": {"cell": {"a": 9.803, "b": 5.682, "c": 6.958, "beta": 90.45}, "sites": [["Sr", "2a", 0, 0, 0], ["Sr", "4i", 0.333, 0, 0.3398], ["Ti", "2c", 0, 0, 0.5], ["Ta", "4i", 0.3332, 0, 0.8274], ["O", "2b", 0, 0.5, 0], ["O", "4e", 0.25, 0.25, 0], ["O", "4i", 0.1645, 0, 0.6705], ["O", "8j", 0.0872, 0.2531, 0.3308]], "relaxed_in": "r²SCAN+U (U = 1.4 eV on Ti)", "starting_structure": "a calculated one from the Alexandria database"}, "values": {"sites": {"Sr1": {"Vzz_1e21_V_per_m2": -0.94, "asymmetry": 0.58, "isotope": "87Sr", "quadrupole_coupling_size_MHz": 6.93, "highest_NQR_line_MHz": 1.12}, "Sr2": {"Vzz_1e21_V_per_m2": 0.65, "asymmetry": 0.06, "isotope": "87Sr", "quadrupole_coupling_size_MHz": 4.78, "highest_NQR_line_MHz": 0.797}, "Ti": {"Vzz_1e21_V_per_m2": 3.61, "asymmetry": 0.06, "Vzz_axis": "towards a neighbouring O", "isotope": "49Ti", "quadrupole_coupling_size_MHz": 21.6, "highest_NQR_line_MHz": 4.62}, "Ta": {"Vzz_1e21_V_per_m2": null}, "O1": {"Vzz_1e21_V_per_m2": 0.68, "asymmetry": 0.17, "isotope": "17O", "quadrupole_coupling_size_MHz": 0.421, "highest_NQR_line_MHz": 0.126}, "O2": {"Vzz_1e21_V_per_m2": 0.77, "asymmetry": 0.46, "isotope": "17O", "quadrupole_coupling_size_MHz": 0.479, "highest_NQR_line_MHz": 0.138}, "O3": {"Vzz_1e21_V_per_m2": -0.24, "asymmetry": 0.47, "isotope": "17O", "quadrupole_coupling_size_MHz": 0.15, "highest_NQR_line_MHz": 0.043}, "O4": {"Vzz_1e21_V_per_m2": 0.43, "asymmetry": 0.93, "isotope": "17O", "quadrupole_coupling_size_MHz": 0.263, "highest_NQR_line_MHz": 0.07}}}, "ground_state": {"method": "r²SCAN+U", "program": "dft", "energy_above_hull_meV_per_atom": 23, "magnetic_order": "antiferromagnetic"}, "notes_on_the_results": {"notes": ["In 10²¹ V/m², Vzz comes out as −0.84 (asymmetry 0.57) at Ta. That isn't given as a value, since it changes much with the k-points.", "At Ti, a coarser mesh of k-points changes the gradient by 6%.", "At Sr1, Sr2, O1, O2, O3 and O4, a coarser mesh of k-points may change the gradient by up to a quarter, or by 0.04 × 10²¹ V/m² where it is small.", "The gradients are those of the magnetic state, whose order, uneven filling of the orbitals or slight distortion can give a site a gradient or an asymmetry that the structure's symmetry forbids. Where it makes a site's atoms differ, the largest is given. Vzz runs from −0.38 to +0.43 at O4. An NQR line leaves out the hyperfine field of that order, which would split it.", "Where the asymmetry is near 1, Vzz's sign and axis say little.", "The remaining notes are on the crystal's structure and ground state.", "The crystal's structure is within 0.1 Å of space group P-3m1.", "The crystal's relaxation began in space group P-3m1 with 15 atoms in the primitive cell, and didn't keep that symmetry.", "The electrons with a U may settle in several states, and this is the lowest that a search found in this cell.", "The ground state's Fermi level lies about 1.2 eV above a gap of about 2.9 eV, with 4 electrons between them for every 30 atoms.", "The crystal comes out as a metal with its U, which suits insulators: a U favours moments, and an order of charges or orbitals that would open a gap can be missed."]}, "run_times": {"this_property": ["r²SCAN+U single point with electric field gradients, 2 runs (30 atoms, spin-polarised): 2.5 min (144 k-points) and 4.1 min (270 k-points) on 16 vCPUs (AMD EPYC)."]}}